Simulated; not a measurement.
{"material": "amorphous SiO₂/largely crystalline HfO₂ with an oxide layer of 50% Nd and 50% W", "family": "dipole layers between amorphous silica and largely crystalline hafnia", "design": {"dopant": "W", "codopant": "Nd", "share": 50}, "added_cations_1e14_per_cm2": {"Nd": 3.63, "W": 3.63}, "method": "Learned potentials made this structure. NEP89 quenched the two films, and PET-MAD relaxed them, and then, with every mass set to 25 u, melted the middle of the stack at 5000 K, held it at 3200 K for 4.5 ps, cooled it to 1400 K in 9 ps and then to 100 K, and relaxed it. r²SCAN in our DFT code at 500 eV (PAW, Γ point, dipole correction) then relaxed it for up to 12 steps, towards 0.12 eV/Å. Atoms tagged 0 stayed where the potentials put them, and those tagged 2 moved as one body. The undoped stacks' and crystalline oxides' values were calculated beforehand in our DFT code, with the same PAW files. A threshold shift is the vacuum step of a blank, which is the same stack with a layer of HfO₂, less this stack's. The learned potential is poor for open 4f shells, so it melted La in place of Nd, and only the DFT relaxation tells the two apart. There Nd is trivalent, with its 4f electrons held in the core, so their levels are left out of the gap.", "check_against_measurements": "This method missed its check: for six elements, differences between mean shifts were 0.32 V off, where 0.25 was allowed and predicting no change gives 0.44. That supports a large change's direction, and not its size. The other quantities are unchecked. No measured shift was compared for Nd. No measured shift was compared for W.", "limits": "There is no silicon channel, gate metal or fixed charge, and the layer was put at the interface by hand. The potentials have no explicit long-range electrostatics. PET-MAD's energies favour large dipoles more than r²SCAN's do, so it probably exaggerates differences between layers. The slab's free faces can set its gap. The melt's height is fixed by an assumed volume for each oxide, which the added thickness mostly repeats.", "note": "This is one small glass. Its step scatters from glass to glass by 0.6 to 1.2 V, depending on the layer, so only the mean of many is a prediction. A state's shares are as our DFT code divides it among the atoms, and another division would give other shares.", "caution": "Some of these results are doubtful; see the notes after them.", "zero_of_the_shifts": "The blank only adds HfO₂ to HfO₂, which should shift nothing, yet its vacuum step lies 0.26 ± 0.05 V from that of the stack with no layer, for an unknown cause. So the zero of these shifts is unsure by about that much, and those from the blank were mostly more negative than the measured ones.", "threshold_shift_of_all_cells_V": {"mean": -0.322, "standard_error": 0.081, "cells": 128, "mean_from_the_stack_with_no_layer": -0.058}, "r2SCAN": {"vacuum_step_hafnia_less_silica_eV": -1.921, "slab_gap_eV": 3.467, "highest_filled_state_shares": {"Si": 0.03, "O": 0.95, "Hf": 0.0, "W": 0.0, "Nd": 0.01}, "lowest_empty_state_shares": {"Si": 0.0, "O": 0.39, "Hf": 0.02, "W": 0.53, "Nd": 0.05}, "threshold_shift_V": -0.054, "largest_force_left_eV_per_angstrom": 0.114, "dopants": {"Nd": {"effective_coordination_number": 5.62, "oxygen_bond_angstrom": 2.417, "share_of_its_oxygens_on_Si": 0.21, "share_of_its_oxygens_on_Hf": 0.32}, "W": {"effective_coordination_number": 4.62, "oxygen_bond_angstrom": 1.855, "share_of_its_oxygens_on_Si": 0.06, "share_of_its_oxygens_on_Hf": 0.29}}, "Si_O_Si_bridges": 46, "oxygens_on_one_Si": 4, "O_O_bonds": 0}, "structure_from_the_learned_potentials": {"cell_angstrom": [10.5, 10.5, 30.0], "elements": "Si Si O O O Si O Si Si O O Si O O Si O O O O O O Si O O Si Si Si Si O O O Si O O O O Si O Si O O O O O Si O O O Si O O Si O Si O O Si O O O Si O Si O O O O O Si O Si O O O O Hf O Hf O Hf O O Hf O Hf Hf O O Hf O O O Hf O Hf O Hf O O O Hf O Hf O Hf Hf O Hf O O O O O O O O O O O O Hf O O O O Hf Hf O O Hf O O O Hf Hf Hf O Hf O O Hf O O O W O O O O O O Nd O O Nd O O O Nd O O O W W O Nd W O O O", "tags": "01101100010001111011011010111101100111011111110010010011101000001100010021211111222212222112121221111122111221211121212122121212122221222111221111111111111111111111111111", "positions_angstrom": [[5.265, 9.789, 6.164], [7.539, 5.808, 9.223], [1.216, 5.97, 13.42], [4.364, 3.748, 6.568], [8.626, 5.295, 10.344], [1.074, 4.693, 14.391], [2.082, 4.79, 7.219], [4.171, 7.804, 8.177], [0.012, 1.104, 6.891], [3.145, 9.788, 11.918], [4.382, 6.175, 7.896], [0.307, 8.926, 5.899], [2.952, 1.602, 7.374], [3.043, 6.757, 18.617], [9.426, 8.508, 11.312], [1.121, 1.152, 11.8], [7.491, 0.646, 12.565], [5.263, 8.869, 7.541], [10.161, 3.316, 11.234], [9.573, 10.032, 11.796], [6.665, 4.502, 8.689], [3.756, 8.393, 11.31], [1.79, 2.933, 9.111], [0.81, 10.486, 6.002], [8.973, 0.277, 13.115], [8.231, 9.89, 6.136], [1.282, 6.633, 11.979], [6.662, 8.202, 10.996], [1.162, 3.353, 13.452], [9.718, 1.696, 13.361], [0.596, 0.721, 8.389], [6.855, 0.708, 11.065], [6.779, 1.612, 15.56], [3.448, 6.298, 5.528], [4.139, 8.991, 5.238], [7.994, 7.951, 11.904], [2.647, 0.767, 11.442], [7.327, 1.987, 10.108], [2.056, 1.378, 8.707], [2.776, 7.202, 11.77], [9.402, 8.288, 9.708], [2.45, 4.675, 15.295], [6.609, 6.992, 9.893], [5.34, 1.07, 11.453], [10.129, 4.644, 10.294], [3.284, 2.159, 11.996], [1.498, 8.148, 5.108], [10.365, 4.466, 8.695], [0.324, 2.424, 12.425], [6.758, 9.815, 5.477], [2.825, 8.132, 7.319], [6.242, 3.146, 9.569], [8.307, 6.558, 7.988], [2.994, 7.885, 5.711], [3.904, 8.242, 9.699], [2.832, 0.59, 9.839], [4.864, 2.53, 12.021], [8.932, 0.849, 6.528], [0.203, 7.817, 11.968], [9.318, 9.075, 5.21], [3.603, 5.219, 6.789], [0.397, 2.699, 6.78], [4.455, 2.186, 7.175], [5.073, 0.924, 6.338], [5.405, 3.603, 10.9], [0.828, 5.607, 10.811], [5.297, 2.321, 8.574], [10.45, 8.149, 7.317], [1.056, 3.74, 7.889], [5.284, 8.203, 11.852], [9.045, 8.014, 8.147], [8.076, 9.159, 7.569], [2.067, 5.662, 24.832], [5.37, 7.046, 20.585], [9.062, 5.661, 24.829], [9.032, 8.544, 19.455], [5.136, 5.884, 13.93], [3.733, 5.895, 20.769], [2.322, 9.262, 17.45], [7.362, 0.644, 20.791], [9.056, 2.852, 24.888], [2.061, 0.411, 24.838], [0.314, 1.703, 24.466], [0.317, 0.449, 22.883], [9.094, 3.373, 19.595], [9.069, 9.54, 23.369], [9.067, 0.412, 24.84], [0.313, 3.176, 23.08], [3.814, 6.951, 24.464], [9.122, 8.454, 17.223], [10.266, 4.941, 19.045], [5.564, 8.101, 24.892], [7.247, 5.969, 20.736], [5.56, 0.411, 24.825], [1.962, 8.594, 19.489], [7.322, 0.444, 22.882], [2.065, 4.289, 23.361], [9.077, 4.558, 21.257], [2.113, 1.757, 21.041], [1.935, 9.787, 21.182], [5.579, 3.269, 19.567], [3.838, 9.494, 19.54], [9.06, 4.286, 23.363], [7.3, 5.698, 22.882], [0.23, 6.01, 20.729], [3.856, 0.596, 20.772], [2.138, 4.2, 17.717], [5.557, 4.291, 23.365], [2.067, 2.853, 24.889], [0.29, 9.975, 19.11], [2.064, 8.103, 24.89], [5.626, 1.799, 20.955], [2.093, 7.098, 20.95], [7.299, 4.534, 19.336], [7.319, 8.422, 23.08], [9.064, 1.849, 21.009], [5.56, 5.659, 24.843], [9.081, 9.804, 21.16], [3.802, 0.442, 22.877], [0.367, 2.293, 19.246], [5.565, 9.533, 23.361], [5.557, 2.851, 24.889], [9.002, 7.102, 20.997], [3.816, 8.418, 23.072], [5.822, 2.985, 17.477], [3.809, 1.702, 24.458], [2.221, 3.176, 19.552], [3.812, 3.166, 23.064], [5.607, 4.58, 21.272], [7.314, 6.951, 24.466], [0.317, 8.422, 23.07], [0.319, 5.699, 22.877], [7.307, 3.171, 23.07], [0.319, 0.751, 20.748], [0.317, 6.955, 24.46], [2.066, 9.539, 23.363], [3.819, 5.695, 22.881], [5.712, 8.636, 19.316], [5.251, 8.766, 17.38], [1.936, 4.53, 21.09], [7.31, 1.705, 24.46], [9.07, 8.101, 24.892], [3.948, 4.442, 19.43], [6.967, 6.938, 15.814], [5.201, 6.747, 15.388], [5.22, 2.963, 13.507], [3.817, 1.944, 19.186], [4.144, 0.542, 16.042], [3.347, 7.311, 15.892], [2.116, 9.664, 14.931], [4.602, 5.39, 16.587], [0.124, 9.95, 16.51], [6.871, 9.725, 10.374], [0.256, 7.453, 19.227], [7.118, 9.439, 15.951], [7.423, 1.997, 19.092], [5.001, 8.641, 14.859], [5.688, 9.791, 21.208], [9.263, 5.921, 16.928], [1.058, 6.622, 16.756], [7.39, 7.304, 19.1], [8.682, 3.477, 17.184], [3.488, 9.384, 15.995], [2.594, 5.83, 17.056], [7.335, 9.86, 19.191], [4.397, 3.017, 15.516], [7.506, 2.14, 17.101], [8.585, 0.665, 17.144], [9.002, 9.937, 14.504], [10.22, 4.841, 15.236]]}, "structure_after_r2SCAN": {"cell_angstrom": [10.5, 10.5, 30.0], "elements": "Si Si O O O Si O Si Si O O Si O O Si O O O O O O Si O O Si Si Si Si O O O Si O O O O Si O Si O O O O O Si O O O Si O O Si O Si O O Si O O O Si O Si O O O O O Si O Si O O O O Hf O Hf O Hf O O Hf O Hf Hf O O Hf O O O Hf O Hf O Hf O O O Hf O Hf O Hf Hf O Hf O O O O O O O O O O O O Hf O O O O Hf Hf O O Hf O O O Hf Hf Hf O Hf O O Hf O O O W O O O O O O Nd O O Nd O O O Nd O O O W W O Nd W O O O", "tags": "01101100010001111011011010111101100111011111110010010011101000001100010021211111222212222112121221111122111221211121212122121212122221222111221111111111111111111111111111", "positions_angstrom": [[5.265, 9.789, 6.164], [7.531, 5.81, 9.214], [1.282, 5.929, 13.393], [4.364, 3.748, 6.568], [8.612, 5.301, 10.34], [1.059, 4.623, 14.302], [2.082, 4.79, 7.219], [4.171, 7.804, 8.177], [0.012, 1.104, 6.891], [3.127, 9.784, 11.906], [4.382, 6.175, 7.896], [0.307, 8.926, 5.899], [2.952, 1.602, 7.374], [2.999, 6.737, 18.448], [9.404, 8.466, 11.31], [1.11, 1.139, 11.725], [7.473, 0.614, 12.508], [5.263, 8.869, 7.541], [10.104, 3.291, 11.201], [9.58, 9.992, 11.775], [6.665, 4.502, 8.689], [3.736, 8.395, 11.293], [1.791, 2.932, 9.11], [0.81, 10.486, 6.002], [8.941, 0.242, 13.066], [8.231, 9.89, 6.136], [1.268, 6.608, 11.96], [6.632, 8.204, 10.964], [1.153, 3.289, 13.378], [9.7, 1.65, 13.317], [0.596, 0.721, 8.389], [6.831, 0.698, 11.015], [6.672, 1.383, 15.461], [3.448, 6.298, 5.528], [4.139, 8.991, 5.238], [7.955, 7.947, 11.884], [2.651, 0.764, 11.426], [7.321, 1.988, 10.089], [2.056, 1.378, 8.707], [2.739, 7.209, 11.721], [9.406, 8.263, 9.708], [2.434, 4.565, 15.215], [6.586, 6.987, 9.871], [5.324, 1.067, 11.417], [10.104, 4.633, 10.284], [3.286, 2.139, 12.027], [1.498, 8.148, 5.108], [10.365, 4.466, 8.695], [0.288, 2.382, 12.361], [6.758, 9.815, 5.477], [2.825, 8.132, 7.319], [6.238, 3.151, 9.562], [8.307, 6.558, 7.988], [2.994, 7.885, 5.711], [3.893, 8.26, 9.685], [2.865, 0.609, 9.828], [4.864, 2.525, 12.002], [8.932, 0.849, 6.528], [0.136, 7.741, 12.01], [9.318, 9.075, 5.21], [3.603, 5.219, 6.789], [0.397, 2.699, 6.78], [4.455, 2.186, 7.175], [5.073, 0.924, 6.338], [5.383, 3.602, 10.879], [0.812, 5.575, 10.806], [5.297, 2.321, 8.574], [10.45, 8.149, 7.317], [1.056, 3.74, 7.889], [5.263, 8.203, 11.83], [9.045, 8.014, 8.147], [8.076, 9.159, 7.569], [1.942, 5.614, 24.622], [5.253, 6.993, 20.407], [8.937, 5.614, 24.618], [8.918, 8.486, 19.256], [5.144, 5.936, 13.757], [3.612, 5.854, 20.561], [2.247, 9.245, 17.277], [7.251, 0.587, 20.575], [8.93, 2.804, 24.678], [1.936, 0.363, 24.628], [0.188, 1.655, 24.256], [0.192, 0.402, 22.672], [8.969, 3.328, 19.409], [8.944, 9.493, 23.158], [8.942, 0.365, 24.629], [0.188, 3.128, 22.869], [3.689, 6.904, 24.254], [9.023, 8.361, 17.043], [10.085, 4.925, 18.825], [5.439, 8.054, 24.681], [7.122, 5.916, 20.531], [5.435, 0.363, 24.614], [1.851, 8.558, 19.284], [7.197, 0.396, 22.671], [1.94, 4.241, 23.15], [8.967, 4.511, 21.054], [1.997, 1.712, 20.854], [1.796, 9.744, 20.975], [5.459, 3.221, 19.352], [3.723, 9.446, 19.382], [8.935, 4.239, 23.152], [7.175, 5.65, 22.672], [0.112, 5.973, 20.523], [3.736, 0.561, 20.566], [1.968, 4.254, 17.616], [5.432, 4.244, 23.154], [1.942, 2.806, 24.678], [0.18, 9.933, 18.89], [1.939, 8.056, 24.68], [5.519, 1.744, 20.729], [1.975, 7.055, 20.752], [7.174, 4.471, 19.145], [7.194, 8.374, 22.869], [8.936, 1.804, 20.821], [5.434, 5.612, 24.632], [8.958, 9.758, 20.944], [3.677, 0.394, 22.666], [0.248, 2.268, 19.067], [5.44, 9.485, 23.151], [5.432, 2.804, 24.678], [8.886, 7.056, 20.796], [3.69, 8.37, 22.861], [5.746, 2.911, 17.283], [3.684, 1.654, 24.248], [2.107, 3.127, 19.364], [3.686, 3.118, 22.853], [5.489, 4.527, 21.066], [7.188, 6.903, 24.256], [0.192, 8.374, 22.859], [0.194, 5.651, 22.667], [7.182, 3.124, 22.859], [0.2, 0.71, 20.537], [0.192, 6.908, 24.25], [1.941, 9.492, 23.152], [3.694, 5.647, 22.67], [5.589, 8.583, 19.139], [5.133, 8.776, 17.214], [1.809, 4.489, 20.884], [7.185, 1.657, 24.25], [8.944, 8.054, 24.681], [3.836, 4.387, 19.234], [6.918, 6.921, 15.713], [5.161, 6.747, 15.242], [5.266, 2.963, 13.473], [3.687, 1.891, 18.972], [3.948, 0.586, 15.855], [3.29, 7.286, 15.716], [2.02, 9.567, 14.762], [4.553, 5.363, 16.414], [0.057, 9.833, 16.342], [6.839, 9.715, 10.326], [0.149, 7.408, 19.032], [7.115, 9.362, 15.909], [7.343, 1.929, 18.879], [4.971, 8.658, 14.745], [5.592, 9.739, 20.998], [9.243, 5.867, 16.769], [1.006, 6.627, 16.566], [7.266, 7.255, 18.918], [8.524, 3.481, 16.923], [3.419, 9.38, 15.818], [2.538, 5.818, 16.881], [7.213, 9.812, 18.944], [4.327, 2.967, 15.41], [7.456, 2.055, 16.918], [8.633, 0.651, 16.986], [8.951, 9.888, 14.447], [10.201, 4.764, 15.121]]}, "notes_on_the_results": {"known_limit": "Where our DFT code holds a lanthanide's 4f shell in the core, it uses pslibrary's PAW files with an added f projector. That projector was set by agreement with VASP, so a repeat in VASP isn't wholly independent. "}, "run_times": ["melt and quench of 2 cells with the learned potential PET-MAD, 64 runs (170 atoms): 2,180 to 5,684 s each on 4 vCPUs (AMD EPYC, Intel Xeon).", "r²SCAN relaxation in our DFT code, 128 runs (170 atoms): 143 to 1,262 s each on 16 vCPUs (AMD EPYC, Intel Xeon).", "HSE06 single point in our DFT code, 4 runs (170 atoms): 430 to 771 s each on 16 vCPUs (AMD EPYC, Intel Xeon)."]}